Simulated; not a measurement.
{"formula": "Ba3Zn2(BO3)3F", "space_group": "Pnma", "property": "electric field gradients and quadrupole couplings", "method": {"name": "r²SCAN", "program": "dft", "known_error": "In our tests on 74 crystals, 83 quadrupole couplings of various elements lay typically 10% from the measured ones, and within 25% four times in five, though small ones can be far off."}, "notes": ["The gradients are for atoms at rest. Vzz is the tensor's principal value of largest size. A coupling is the size of eQVzz/h, for the isotope's tabulated quadrupole moment Q (Stone, IAEA, INDC(NDS)-0833, 2021). A site's number counts its element's sites in the structure's order.", "The remaining notes are on the crystal's structure and ground state.", "The gap in r²SCAN is typically 20 to 30% too narrow, by our tests."], "caution": "Some of these results are doubtful; see the notes after them.", "values": {"sites": {"Ba1": {"Vzz_1e21_V_per_m2": -5.91, "asymmetry": 0.56, "isotope": "137Ba", "quadrupole_coupling_size_MHz": 33.8, "highest_NQR_line_MHz": 17.7}, "Ba2": {"Vzz_1e21_V_per_m2": 6.57, "asymmetry": 0.33, "isotope": "137Ba", "quadrupole_coupling_size_MHz": 37.5, "highest_NQR_line_MHz": 19.1}, "Zn": {"Vzz_1e21_V_per_m2": -3.93, "asymmetry": 0.61, "isotope": "67Zn", "quadrupole_coupling_size_MHz": 11.6, "highest_NQR_line_MHz": 3.27}, "B1": {"Vzz_1e21_V_per_m2": 2.51, "asymmetry": 0.26, "Vzz_axis": "at 90° to its shortest bond (to O)", "isotope": "11B", "quadrupole_coupling_size_MHz": 2.47, "highest_NQR_line_MHz": 1.25}, "B2": {"Vzz_1e21_V_per_m2": 2.78, "asymmetry": 0.03, "Vzz_axis": "at 89° to its shortest bond (to O)", "isotope": "11B", "quadrupole_coupling_size_MHz": 2.73, "highest_NQR_line_MHz": 1.36}, "O1": {"Vzz_1e21_V_per_m2": -5.81, "asymmetry": 0.56, "isotope": "17O", "quadrupole_coupling_size_MHz": 3.6, "highest_NQR_line_MHz": 1.02}, "O2": {"Vzz_1e21_V_per_m2": -8.36, "asymmetry": 0.54, "isotope": "17O", "quadrupole_coupling_size_MHz": 5.17, "highest_NQR_line_MHz": 1.48}, "O3": {"Vzz_1e21_V_per_m2": -5.51, "asymmetry": 0.68, "isotope": "17O", "quadrupole_coupling_size_MHz": 3.41, "highest_NQR_line_MHz": 0.951}, "O4": {"Vzz_1e21_V_per_m2": -7.74, "asymmetry": 0.87, "isotope": "17O", "quadrupole_coupling_size_MHz": 4.79, "highest_NQR_line_MHz": 1.29}, "O5": {"Vzz_1e21_V_per_m2": -6.25, "asymmetry": 0.73, "isotope": "17O", "quadrupole_coupling_size_MHz": 3.87, "highest_NQR_line_MHz": 1.07}, "F": {"Vzz_1e21_V_per_m2": 1.39, "asymmetry": 0.11}}}, "structure": {"cell": {"a": 8.126, "b": 17.39, "c": 7.137}, "sites": [["Ba", "4c", 0.1841, 0.25, 0.1371], ["Ba", "8d", 0.039, 0.1215, 0.6537], ["Zn", "8d", 0.0688, 0.5822, 0.909], ["B", "4c", 0.3083, 0.25, 0.5619], ["B", "8d", 0.2507, 0.0392, 0.0977], ["O", "4c", 0.2513, 0.25, 0.742], ["O", "8d", 0.0888, 0.5506, 0.6547], ["O", "8d", 0.1632, 0.0996, 0.0213], ["O", "8d", 0.1638, 0.6828, 0.9625], ["O", "8d", 0.1831, 0.5328, 0.115], ["F", "4c", -0.0054, 0.25, 0.4364]], "relaxed_in": "r²SCAN", "starting_structure": "a calculated one from the Materials Project"}, "ground_state": {"method": "r²SCAN", "program": "dft", "energy_above_hull_meV_per_atom": 10, "magnetic_order": "none"}, "notes_on_the_results": {"notes": ["By Löwdin's projections, B1's p orbital along the axis of Vzz holds 0.58 electrons, and the two across it 0.65 each on average; B2's p orbital along the axis of Vzz holds 0.55 electrons, and the two across it 0.65 each on average. These counts move charge from anions to cations, so they compare only between sites with like neighbours, and to about 0.03 electron. In our tests an imbalance of under 0.2 electron followed the gradient poorly.", "Where the asymmetry is near 1, Vzz's sign and axis say little."]}, "run_times": {"this_property": ["r²SCAN single point with electric field gradients (72 atoms, 48 k-points): 41 s on 16 vCPUs (AMD EPYC).", "r²SCAN single point (72 atoms, 48 k-points): 73 s on 16 vCPUs (AMD EPYC).", "Together these used 30 vCPU-minutes."]}}